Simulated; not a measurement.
{"formula": "Sc2AgSn", "space_group": "P4/mmm", "property": "a calculation that gave no result", "of": {"calculation": "magnetocrystalline anisotropy", "settings": {"functional": "r2SCAN", "self-consistent": false}}, "method": {"name": "magnetocrystalline anisotropy, for the crystal as relaxed in r²SCAN", "program": "dft"}, "notes": ["The remaining notes are on the crystal's structure and ground state.", "r²SCAN can give a metal moments that are too large, or that the real one lacks, and can choose the wrong order."], "caution": "The crystal's structure or ground state is in some doubt; see the notes after the results.", "structure": {"cell": {"a": 4.609, "c": 4.001}, "sites": [["Sc", "2e", 0, 0.5, 0.5], ["Ag", "1a", 0, 0, 0], ["Sn", "1c", 0.5, 0.5, 0]], "relaxed_in": "r²SCAN", "starting_structure": "a calculated one from the Alexandria database"}, "ground_state": {"method": "r²SCAN", "program": "dft", "energy_above_hull_meV_per_atom": 86, "magnetic_order": "antiferromagnetic", "kind_of_order_is_decided_in_this_method": false}, "notes_on_the_results": {"notes": ["The anisotropy is not settled, since the spins' response to spin–orbit coupling could not be solved.", "The remaining notes are on the crystal's structure and ground state.", "The magnetic order is undecided, since the lowest states are too close to rank with confidence."]}, "run_times": {"this_calculation": ["r²SCAN single point with force-theorem magnetic anisotropy, stopped by an error (8 atoms, 216 k-points, spin-polarised): 18 s on 16 vCPUs (Intel Xeon)."]}}